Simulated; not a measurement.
{"material": "amorphous SiO₂/largely crystalline HfO₂ with an oxide layer of 75% Mg and 25% Sc", "family": "dipole layers between amorphous silica and largely crystalline hafnia", "design": {"dopant": "Mg", "codopant": "Sc", "share": 25}, "added_cations_1e14_per_cm2": {"Mg": 5.44, "Sc": 1.81}, "method": "Learned potentials made this structure. NEP89 quenched the two films, and PET-MAD relaxed them, and then, with every mass set to 25 u, melted the middle of the stack at 5000 K, held it at 3200 K for 4.5 ps, cooled it to 1400 K in 9 ps and then to 100 K, and relaxed it. r²SCAN at 500 eV (PAW, Γ point, dipole correction) then relaxed it for up to 12 steps, towards 0.12 eV/Å. Atoms tagged 0 stayed where the potentials put them, and those tagged 2 moved as one body. The undoped stacks' and crystalline oxides' values were calculated beforehand in the DFT code, with the same PAW files. A threshold shift is the vacuum step of a blank, which is the same stack with a layer of HfO₂, less this stack's.", "check_against_measurements": "This method missed its check: for six elements, differences between mean shifts were 0.32 V off, where 0.25 was allowed and predicting no change gives 0.44. That supports a large change's direction, and not its size. The other quantities are unchecked. Measured with Sc alone, in other stacks: −0.05 V for a whole film of its oxide, with fixed charge taken out (Adachi et al., ECS Transactions 11(4), 157, 2007).", "limits": "There is no silicon channel, gate metal or fixed charge, and the layer was put at the interface by hand. The potentials have no explicit long-range electrostatics. PET-MAD's energies favour large dipoles more than r²SCAN's do, so it probably exaggerates differences between layers. The slab's free faces can set its gap. The melt's height is fixed by an assumed volume for each oxide, which the added thickness mostly repeats.", "note": "This is one small glass. Its step scatters from glass to glass by 0.6 to 1.2 V, depending on the layer, so only the mean of many is a prediction. A state's shares are as the DFT code divides it among the atoms, and another division would give other shares.", "zero_of_the_shifts": "The blank only adds HfO₂ to HfO₂, which should shift nothing, yet its vacuum step lies 0.26 ± 0.05 V from that of the stack with no layer, for an unknown cause. So the zero of these shifts is unsure by about that much, and those from the blank were mostly more negative than the measured ones.", "threshold_shift_of_all_cells_V": {"mean": -0.385, "standard_error": 0.079, "cells": 128, "mean_from_the_stack_with_no_layer": -0.121}, "r2SCAN": {"vacuum_step_hafnia_less_silica_eV": -1.37, "slab_gap_eV": 4.222, "highest_filled_state_shares": {"Si": 0.01, "O": 0.95, "Hf": 0.02, "Mg": 0.02, "Sc": 0.0}, "lowest_empty_state_shares": {"Si": 0.0, "O": 0.4, "Hf": 0.6, "Mg": 0.0, "Sc": 0.0}, "threshold_shift_V": -0.414, "largest_force_left_eV_per_angstrom": 0.091, "dopants": {"Mg": {"effective_coordination_number": 4.28, "oxygen_bond_angstrom": 2.051, "share_of_its_oxygens_on_Si": 0.3, "share_of_its_oxygens_on_Hf": 0.75}, "Sc": {"effective_coordination_number": 4.36, "oxygen_bond_angstrom": 2.028, "share_of_its_oxygens_on_Si": 0.5, "share_of_its_oxygens_on_Hf": 0.6}}, "Si_O_Si_bridges": 42, "oxygens_on_one_Si": 12, "O_O_bonds": 0}, "structure_from_the_learned_potentials": {"cell_angstrom": [10.5, 10.5, 28.0], "elements": "Si Si Si O O Si O Si O O O O O Si O Si O Si O O O Si O O Si O O O O O Si Si Si O Si Si O Si O O O O Si O Si O O O O O Si Si O O O Si Si O O O Si O O Si O O O O O O O O O O Hf O Hf Hf Hf O O Hf O O O O O O Hf Hf O Hf Hf O O Hf Hf O O Hf Hf Hf O O O Hf O Hf O Hf Hf O O O O O Hf O O Hf O O O O O O O O O O Hf O O O O O Hf O O Hf O O O Hf O Mg Sc O Mg Sc Mg O O O Mg O Mg O O Mg O", "tags": "01111111100001010101110111110010001100111110011111000000000100001001011121112222112112211221212212122121211122121112112211112121121122212122222111111111111111111", "positions_angstrom": [[6.223, 4.49, 6.394], [6.124, 4.207, 9.503], [8.502, 2.543, 10.415], [2.885, 5.09, 10.69], [2.089, 2.571, 14.496], [1.387, 5.682, 10.656], [0.785, 5.167, 9.236], [6.876, 5.291, 14.385], [8.166, 5.324, 15.454], [4.187, 0.811, 5.744], [7.568, 8.087, 5.845], [6.368, 3.982, 7.922], [7.666, 4.291, 5.646], [8.938, 8.052, 11.628], [9.73, 7.758, 7.326], [6.346, 9.291, 11.733], [4.166, 2.169, 7.938], [9.273, 1.832, 13.363], [9.373, 4.705, 7.581], [8.695, 1.852, 11.838], [1.967, 10.066, 10.804], [2.874, 0.845, 11.16], [4.89, 8.663, 6.199], [5.879, 6.574, 14.575], [1.623, 1.148, 13.975], [6.036, 5.777, 9.777], [8.159, 7.293, 10.386], [6.89, 10.386, 10.67], [3.679, 10.112, 8.037], [10.27, 10.38, 7.054], [7.458, 0.122, 9.163], [9.988, 9.17, 8.068], [6.169, 7.696, 6.654], [6.127, 0.39, 8.219], [6.627, 7.252, 9.778], [3.542, 3.664, 11.016], [9.416, 6.224, 5.297], [9.2, 7.764, 5.792], [9.833, 3.314, 9.961], [6.164, 3.8, 14.456], [5.437, 9.576, 13.023], [9.793, 7.293, 12.725], [1.045, 8.849, 10.3], [8.571, 9.499, 8.745], [10.389, 3.931, 8.593], [5.714, 8.12, 10.807], [8.275, 1.497, 9.209], [7.287, 3.588, 10.418], [1.555, 7.357, 10.741], [0.182, 0.98, 13.296], [9.216, 4.729, 5.95], [3.746, 9.859, 6.417], [6.428, 7.874, 8.278], [5.076, 3.48, 5.789], [2.205, 9.547, 5.876], [0.645, 10.102, 5.721], [0.906, 2.618, 6.051], [0.977, 9.071, 8.688], [0.717, 1.18, 5.249], [4.768, 3.503, 9.99], [3.995, 2.358, 6.318], [5.842, 6.102, 6.356], [2.51, 2.918, 5.925], [4.596, 0.791, 8.7], [4.271, 0.694, 10.309], [0.59, 2.769, 7.671], [10.373, 3.712, 5.374], [10.054, 9.049, 10.928], [10.183, 8.895, 5.026], [7.724, 8.77, 12.485], [9.678, 3.31, 13.821], [8.192, 1.167, 14.345], [9.848, 4.718, 21.152], [9.688, 6.176, 17.406], [9.653, 5.248, 13.542], [2.508, 9.23, 17.981], [1.098, 0.583, 21.445], [6.347, 8.492, 22.542], [2.843, 3.245, 22.544], [6.347, 9.965, 21.153], [4.651, 0.787, 19.271], [9.701, 2.122, 18.833], [6.347, 1.993, 20.96], [1.117, 1.13, 19.1], [4.843, 3.232, 18.632], [4.595, 1.948, 22.917], [1.097, 1.953, 22.917], [2.46, 3.949, 18.086], [6.518, 2.034, 18.736], [9.847, 3.247, 22.545], [2.848, 9.968, 21.159], [8.247, 4.746, 17.606], [6.344, 3.244, 22.544], [4.74, 8.991, 15.726], [1.097, 7.201, 22.918], [9.85, 8.496, 22.546], [4.52, 10.1, 17.428], [2.848, 1.996, 20.959], [6.238, 5.722, 17.467], [4.597, 0.581, 21.444], [4.595, 5.83, 21.438], [8.368, 9.864, 17.305], [6.35, 7.242, 20.955], [4.478, 6.08, 19.345], [8.093, 1.949, 22.916], [1.14, 10.452, 17.138], [1.19, 6.418, 19.242], [3.027, 2.201, 18.842], [8.098, 7.198, 22.911], [1.096, 5.835, 21.442], [6.403, 7.166, 18.879], [1.093, 4.395, 22.971], [10.074, 3.68, 17.714], [0.305, 6.28, 14.803], [4.891, 8.526, 18.601], [4.596, 4.39, 22.966], [4.027, 3.176, 14.392], [3.104, 6.547, 17.119], [9.853, 1.998, 20.961], [2.848, 8.494, 22.544], [7.73, 5.46, 13.008], [8.065, 8.713, 15.733], [10.313, 8.907, 17.341], [8.038, 3.304, 19.229], [8.095, 4.391, 22.967], [8.038, 5.965, 19.357], [9.85, 9.968, 21.158], [8.15, 0.716, 19.233], [3.943, 4.723, 15.613], [6.346, 4.715, 21.152], [2.902, 7.474, 18.85], [6.448, 0.441, 17.187], [4.598, 7.196, 22.911], [2.846, 7.245, 20.958], [9.858, 7.247, 20.958], [3.022, 1.071, 17.208], [8.096, 5.83, 21.44], [7.909, 8.468, 18.617], [2.844, 4.718, 21.156], [8.097, 0.58, 21.444], [4.599, 9.638, 22.969], [8.096, 9.64, 22.97], [1.099, 9.644, 22.974], [4.297, 4.891, 17.58], [2.474, 2.392, 10.852], [1.25, 7.116, 13.266], [3.711, 9.615, 14.127], [9.799, 0.913, 17.15], [0.898, 5.156, 17.641], [6.721, 1.99, 15.342], [9.719, 7.357, 18.943], [4.834, 1.456, 14.959], [2.916, 7.866, 13.91], [7.111, 3.001, 16.995], [9.551, 7.337, 15.899], [0.689, 5.306, 12.065], [3.982, 6.82, 15.241], [1.783, 10.459, 15.11], [4.086, 3.628, 12.509], [6.566, 8.456, 14.515], [2.839, 0.688, 12.832]]}, "structure_after_r2SCAN": {"cell_angstrom": [10.5, 10.5, 28.0], "elements": "Si Si Si O O Si O Si O O O O O Si O Si O Si O O O Si O O Si O O O O O Si Si Si O Si Si O Si O O O O Si O Si O O O O O Si Si O O O Si Si O O O Si O O Si O O O O O O O O O O Hf O Hf Hf Hf O O Hf O O O O O O Hf Hf O Hf Hf O O Hf Hf O O Hf Hf Hf O O O Hf O Hf O Hf Hf O O O O O Hf O O Hf O O O O O O O O O O Hf O O O O O Hf O O Hf O O O Hf O Mg Sc O Mg Sc Mg O O O Mg O Mg O O Mg O", "tags": "01111111100001010101110111110010001100111110011111000000000100001001011121112222112112211221212212122121211122121112112211112121121122212122222111111111111111111", "positions_angstrom": [[6.223, 4.49, 6.394], [6.2, 4.197, 9.512], [8.579, 2.514, 10.395], [2.99, 5.118, 10.466], [2.318, 2.641, 14.466], [1.495, 5.712, 10.542], [0.788, 5.197, 9.179], [7.126, 5.383, 14.243], [8.45, 5.426, 15.282], [4.187, 0.811, 5.744], [7.568, 8.087, 5.845], [6.368, 3.982, 7.922], [7.666, 4.291, 5.646], [9.041, 8.033, 11.586], [9.73, 7.758, 7.326], [6.472, 9.313, 11.698], [4.166, 2.169, 7.938], [9.475, 1.822, 13.284], [9.373, 4.705, 7.581], [8.824, 1.776, 11.788], [2.002, 10.126, 10.796], [2.938, 0.89, 11.13], [4.89, 8.663, 6.199], [6.151, 6.675, 14.459], [1.844, 1.228, 13.927], [6.118, 5.766, 9.802], [8.246, 7.291, 10.344], [6.959, 10.432, 10.649], [3.679, 10.112, 8.037], [10.27, 10.38, 7.054], [7.482, 0.152, 9.129], [9.988, 9.17, 8.068], [6.169, 7.696, 6.654], [6.127, 0.39, 8.219], [6.698, 7.245, 9.766], [3.608, 3.714, 10.957], [9.416, 6.224, 5.297], [9.2, 7.764, 5.792], [9.91, 3.304, 9.977], [6.396, 3.902, 14.343], [5.604, 9.663, 12.981], [9.959, 7.299, 12.654], [1.104, 8.892, 10.287], [8.571, 9.499, 8.745], [10.389, 3.931, 8.593], [5.818, 8.13, 10.808], [8.322, 1.515, 9.153], [7.374, 3.568, 10.41], [1.653, 7.394, 10.688], [0.42, 1.035, 13.219], [9.216, 4.729, 5.95], [3.746, 9.859, 6.417], [6.428, 7.874, 8.278], [5.076, 3.48, 5.789], [2.205, 9.547, 5.876], [0.645, 10.102, 5.721], [0.906, 2.618, 6.051], [0.977, 9.071, 8.688], [0.717, 1.18, 5.249], [4.872, 3.452, 10.009], [3.995, 2.358, 6.318], [5.842, 6.102, 6.356], [2.51, 2.918, 5.925], [4.596, 0.791, 8.7], [4.328, 0.693, 10.304], [0.59, 2.769, 7.671], [10.373, 3.712, 5.374], [10.114, 9.078, 10.905], [10.183, 8.895, 5.026], [7.849, 8.773, 12.444], [9.825, 3.325, 13.696], [8.452, 1.134, 14.315], [10.275, 4.92, 21.002], [10.059, 6.33, 17.238], [9.863, 5.276, 13.466], [2.893, 9.388, 17.893], [1.526, 0.785, 21.295], [6.775, 8.693, 22.392], [3.271, 3.446, 22.394], [6.775, 10.167, 21.002], [5.063, 0.955, 19.123], [10.102, 2.296, 18.682], [6.774, 2.194, 20.809], [1.514, 1.294, 18.976], [5.246, 3.381, 18.463], [5.023, 2.15, 22.767], [1.525, 2.155, 22.767], [2.859, 4.117, 17.998], [6.921, 2.183, 18.584], [10.274, 3.448, 22.394], [3.276, 10.17, 21.008], [8.628, 4.899, 17.46], [6.772, 3.445, 22.393], [5.023, 9.105, 15.62], [1.525, 7.403, 22.767], [10.278, 8.698, 22.396], [4.892, 10.253, 17.294], [3.275, 2.197, 20.808], [6.636, 5.876, 17.328], [5.024, 0.783, 21.293], [5.022, 6.031, 21.287], [8.747, 10.022, 17.126], [6.778, 7.443, 20.805], [4.893, 6.241, 19.199], [8.52, 2.15, 22.765], [1.509, 10.6, 17.067], [1.59, 6.59, 19.088], [3.431, 2.361, 18.698], [8.526, 7.4, 22.76], [1.524, 6.036, 21.291], [6.811, 7.333, 18.73], [1.521, 4.597, 22.82], [10.473, 3.841, 17.555], [0.608, 6.289, 14.67], [5.296, 8.682, 18.45], [5.023, 4.591, 22.815], [4.257, 3.267, 14.323], [3.489, 6.696, 16.99], [10.281, 2.199, 20.81], [3.275, 8.695, 22.394], [7.954, 5.493, 12.853], [8.396, 8.813, 15.611], [10.681, 9.056, 17.225], [8.434, 3.477, 19.068], [8.523, 4.592, 22.816], [8.454, 6.145, 19.205], [10.277, 10.17, 21.007], [8.556, 0.893, 19.08], [4.21, 4.819, 15.52], [6.774, 4.917, 21.002], [3.312, 7.631, 18.712], [6.819, 0.59, 17.029], [5.026, 7.398, 22.76], [3.273, 7.447, 20.807], [10.285, 7.449, 20.808], [3.396, 1.22, 17.074], [8.523, 6.032, 21.289], [8.287, 8.653, 18.46], [3.272, 4.919, 21.005], [8.524, 0.781, 21.294], [5.027, 9.84, 22.819], [8.523, 9.842, 22.819], [1.527, 9.845, 22.824], [4.699, 5.044, 17.458], [2.542, 2.436, 10.826], [1.506, 7.104, 13.112], [3.9, 9.663, 14.058], [10.19, 1.073, 17.011], [1.3, 5.321, 17.479], [6.998, 2.098, 15.224], [10.122, 7.525, 18.775], [5.106, 1.57, 14.866], [3.142, 7.907, 13.79], [7.494, 3.135, 16.843], [9.917, 7.476, 15.725], [0.9, 5.308, 11.983], [4.245, 6.876, 15.084], [2.053, 10.533, 15.04], [4.098, 3.812, 12.467], [6.817, 8.577, 14.467], [3.028, 0.748, 12.783]]}, "run_times": ["melt and quench of 2 cells with the learned potential PET-MAD, 64 runs (161 atoms): 1,972 to 5,791 s each on 4 vCPUs (AMD EPYC, Intel Xeon).", "r²SCAN relaxation, 128 runs (161 atoms): 85 to 767 s each on 16 vCPUs (AMD EPYC, Intel Xeon).", "HSE06 single point, 4 runs (161 atoms): 411 to 1,130 s each on 16 vCPUs (AMD EPYC, Intel Xeon)."]}